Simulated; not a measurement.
{"formula": "SrCaB5O9Cl·H2O", "space_group": "P1", "property": "phonon spectrum", "method": {"name": "harmonic phonons by finite displacements in r²SCAN", "program": "The DFT code for the forces and phonopy 4.13 for the interpolation, with our own scripts for the force constants and sums", "known_error": "In our tests of r²SCAN on insulators without moments, the highest optical frequency at Γ, without any longitudinal shift, was typically 1.3% from the measured one (91 crystals) and the entropy at 298 K 1.2% (62), with nine in ten within about 6 and 4%, but one soft polar mode was 30% too low."}, "notes": ["The force constants are from frozen waves at 8 distinct wavevectors, on a superlattice that is at least 12 Å across.", "The LO–TO splitting is from Born charges and ε∞ found by perturbation theory with r²SCAN.", "The optical frequencies at Γ are without the shift of the longitudinal modes.", "The sums over the modes are given whether or not the crystal survives to each temperature, and leave out anharmonicity and thermal expansion.", "An instability between the calculated wavevectors could be missed, as could a weak one to a uniform strain.", "The Debye temperature is that of a Debye spectrum with the same mean frequency, and can lie far from the usual one, which rests on the sound waves.", "The dispersion's lines are in the reciprocal axes of the conventional cell, and run from Γ up to the wave that doubles the primitive cell. A point with * is interpolated, which is least sure for the lowest branches, and can make a real mode imaginary. At ζ = 0 the longitudinal modes have their shift for that direction.", "Wavevectors q are in the reciprocal axes of the conventional cell.", "The remaining notes are on the crystal's structure and ground state.", "The gap in r²SCAN is typically 20 to 30% too narrow, by our tests."], "caution": "The crystal's structure or ground state is in some doubt; see the notes after the results.", "structure": {"cell": {"a": 6.384, "b": 6.464, "c": 6.621, "alpha": 75.85, "beta": 60.99, "gamma": 60.75}, "sites": [["Sr", "1a", 0.0281, -0.0275, -0.0132], ["Ca", "1a", 0.8871, 0.4576, 0.4484], ["H", "1a", -0.1093, 0.5753, 0.9981], ["H", "1a", 0.1861, 0.4042, 0.9389], ["B", "1a", 0.3522, 0.9789, 0.3301], ["B", "1a", 0.3779, 0.5693, 0.439], ["B", "1a", 0.4911, 0.1296, 0.5397], ["B", "1a", 0.5918, 0.0258, 0.8785], ["B", "1a", 0.9554, 0.8992, 0.4814], ["O", "1a", 0.0365, 0.5427, 0.0333], ["O", "1a", 0.1063, 0.0323, 0.3193], ["O", "1a", 0.1312, 0.6404, 0.4551], ["O", "1a", 0.2855, 0.1394, 0.497], ["O", "1a", 0.3972, 0.109, 0.8036], ["O", "1a", 0.4733, 0.7298, 0.4053], ["O", "1a", 0.5402, 0.3427, 0.4697], ["O", "1a", 0.5494, 0.0113, 0.1018], ["O", "1a", 0.7475, 0.9305, 0.4293], ["O", "1a", 0.8524, 0.9661, 0.7203], ["Cl", "1a", 0.6253, 0.5113, 0.9138]], "relaxed_in": "r²SCAN", "starting_structure": "a calculated one from the Materials Project"}, "values": {"has_imaginary_modes": false, "highest_frequency_cm-1": 3505, "optical_frequencies_at_gamma_cm-1": [47, 69, 115, 122, 124, 145, 152, 161, 168, 184, 204, 214, 222, 241, 252, 286, 334, 337, 357, 373, 427, 446, 460, 484, 525, 543, 571, 603, 617, 638, 651, 665, 681, 708, 727, 750, 780, 814, 819, 849, 865, 907, 917, 938, 976, 1004, 1099, 1111, 1140, 1164, 1318, 1352, 1412, 1442, 1645, 3437, 3492], "highest_longitudinal_frequency_at_gamma_cm-1": 3504, "frequencies_at_zone_boundary_cm-1": {"q = (0, 0, 1/2)": [44, 56, 87, 94, 106, 110, 125, 133, 148, 152, 163, 174, 209, 215, 225, 239, 247, 276, 300, 300, 342, 348, 365, 419, 437, 449, 487, 511, 543, 572, 591, 608, 641, 665, 667, 685, 718, 729, 755, 759, 787, 841, 865, 892, 907, 933, 975, 989, 1021, 1095, 1130, 1141, 1179, 1327, 1371, 1421, 1444, 1648, 3440, 3493], "q = (1/2, 1/2, 1/2)": [53, 87, 89, 100, 110, 123, 139, 142, 148, 163, 169, 186, 199, 217, 221, 238, 262, 271, 302, 316, 338, 351, 370, 375, 451, 464, 479, 518, 531, 546, 552, 639, 644, 660, 676, 694, 703, 732, 741, 762, 785, 840, 856, 883, 904, 940, 974, 1002, 1039, 1089, 1128, 1139, 1169, 1330, 1351, 1438, 1457, 1658, 3440, 3500], "q = (1/2, 0, 0)": [57, 72, 80, 109, 111, 119, 141, 149, 159, 169, 177, 198, 202, 205, 227, 235, 258, 280, 292, 304, 334, 351, 374, 412, 435, 450, 488, 491, 536, 557, 575, 620, 644, 656, 676, 695, 703, 714, 730, 759, 784, 840, 853, 893, 921, 937, 965, 1004, 1059, 1086, 1114, 1143, 1167, 1354, 1360, 1424, 1467, 1646, 3442, 3501], "q = (1/2, 0, 1/2)": [57, 87, 95, 111, 113, 122, 140, 149, 159, 168, 181, 182, 205, 210, 220, 230, 260, 274, 295, 304, 327, 363, 373, 413, 435, 470, 478, 498, 534, 538, 573, 634, 636, 658, 666, 684, 705, 721, 749, 763, 791, 839, 849, 884, 910, 942, 962, 1004, 1048, 1093, 1124, 1141, 1169, 1331, 1377, 1421, 1473, 1647, 3439, 3503], "q = (1/2, 1/2, 0)": [58, 73, 94, 107, 113, 122, 131, 143, 148, 163, 174, 189, 202, 208, 223, 230, 270, 286, 298, 305, 314, 346, 362, 408, 441, 456, 480, 522, 528, 542, 582, 627, 652, 662, 674, 690, 708, 712, 738, 751, 788, 849, 880, 896, 912, 942, 975, 982, 1055, 1087, 1100, 1141, 1166, 1342, 1384, 1428, 1445, 1652, 3438, 3499], "q = (0, 1/2, 0)": [59, 72, 82, 93, 110, 115, 133, 139, 153, 156, 179, 188, 198, 215, 224, 235, 249, 282, 294, 299, 339, 351, 358, 419, 431, 468, 493, 508, 547, 568, 574, 596, 635, 663, 675, 693, 708, 721, 755, 780, 800, 844, 846, 865, 912, 931, 966, 1016, 1021, 1102, 1124, 1158, 1163, 1322, 1377, 1419, 1457, 1642, 3446, 3493], "q = (0, 1/2, 1/2)": [61, 84, 95, 101, 117, 129, 136, 144, 172, 180, 188, 203, 215, 222, 232, 247, 257, 268, 292, 304, 324, 334, 363, 404, 447, 458, 471, 496, 541, 555, 567, 615, 637, 652, 692, 701, 718, 725, 737, 770, 791, 817, 839, 894, 927, 933, 974, 1020, 1038, 1104, 1122, 1140, 1168, 1334, 1351, 1419, 1471, 1641, 3442, 3494]}, "dispersion_cm-1": {"(ζ, 0, 0)": {"ζ = 0": [0, 0, 0, 59, 73, 115, 123, 126, 145, 152, 163, 168, 184, 214, 216, 232, 252, 257, 287, 334, 337, 357, 374, 427, 446, 460, 484, 527, 547, 571, 603, 617, 641, 652, 666, 681, 710, 727, 750, 780, 815, 819, 849, 866, 907, 927, 950, 992, 1049, 1100, 1112, 1155, 1164, 1351, 1372, 1417, 1459, 1645, 3443, 3501], "ζ = 1/4*": [44, 62, 71, 90, 106, 119, 133, 138, 148, 163, 166, 179, 196, 211, 217, 229, 247, 253, 291, 329, 341, 353, 373, 422, 444, 452, 485, 518, 539, 562, 576, 621, 647, 659, 667, 687, 710, 726, 739, 765, 788, 838, 848, 883, 915, 934, 956, 996, 1054, 1092, 1117, 1148, 1164, 1353, 1365, 1421, 1464, 1646, 3443, 3501], "ζ = 1/2": [57, 72, 80, 109, 111, 119, 141, 149, 159, 169, 177, 198, 202, 205, 227, 235, 258, 280, 292, 304, 334, 351, 374, 412, 435, 450, 488, 491, 536, 557, 575, 620, 644, 656, 676, 695, 703, 714, 730, 759, 784, 840, 853, 893, 921, 937, 965, 1004, 1059, 1086, 1114, 1143, 1167, 1354, 1360, 1424, 1467, 1646, 3442, 3501]}, "(0, ζ, 0)": {"ζ = 0": [0, 0, 0, 69, 71, 117, 124, 129, 145, 157, 166, 180, 191, 205, 220, 227, 244, 252, 287, 334, 337, 358, 375, 427, 446, 460, 484, 525, 545, 572, 603, 619, 637, 652, 665, 686, 708, 729, 752, 786, 815, 822, 849, 875, 912, 918, 939, 1002, 1069, 1099, 1121, 1143, 1164, 1322, 1371, 1412, 1459, 1647, 3447, 3492], "ζ = 1/4*": [42, 54, 69, 78, 110, 118, 123, 136, 149, 155, 164, 182, 199, 206, 220, 225, 245, 267, 288, 324, 338, 349, 374, 417, 442, 460, 495, 520, 547, 565, 588, 602, 637, 662, 670, 690, 709, 726, 752, 785, 806, 834, 848, 865, 913, 933, 945, 1005, 1046, 1103, 1124, 1149, 1165, 1322, 1374, 1416, 1458, 1644, 3447, 3493], "ζ = 1/2": [59, 72, 82, 93, 110, 115, 133, 139, 153, 156, 179, 188, 198, 215, 224, 235, 249, 282, 294, 299, 339, 351, 358, 419, 431, 468, 493, 508, 547, 568, 574, 596, 635, 663, 675, 693, 708, 721, 755, 780, 800, 844, 846, 865, 912, 931, 966, 1016, 1021, 1102, 1124, 1158, 1163, 1322, 1377, 1419, 1457, 1642, 3446, 3493]}, "(0, 0, ζ)": {"ζ = 0": [0, 0, 0, 47, 70, 115, 123, 132, 148, 153, 167, 171, 184, 205, 215, 230, 245, 252, 298, 334, 338, 358, 374, 427, 446, 460, 485, 525, 543, 571, 603, 621, 638, 651, 667, 683, 711, 728, 756, 782, 818, 824, 850, 876, 907, 928, 953, 992, 1069, 1101, 1114, 1141, 1165, 1323, 1364, 1429, 1442, 1649, 3441, 3492], "ζ = 1/4*": [37, 49, 60, 78, 91, 112, 119, 136, 147, 153, 163, 176, 194, 210, 216, 227, 242, 272, 294, 323, 341, 355, 365, 424, 441, 455, 486, 520, 543, 570, 592, 615, 639, 661, 668, 686, 714, 730, 757, 770, 790, 838, 868, 881, 907, 931, 959, 991, 1043, 1098, 1127, 1140, 1173, 1325, 1368, 1425, 1443, 1648, 3441, 3492], "ζ = 1/2": [44, 56, 87, 94, 106, 110, 125, 133, 148, 152, 163, 174, 209, 215, 225, 239, 247, 276, 300, 300, 342, 348, 365, 419, 437, 449, 487, 511, 543, 572, 591, 608, 641, 665, 667, 685, 718, 729, 755, 759, 787, 841, 865, 892, 907, 933, 975, 989, 1021, 1095, 1130, 1141, 1179, 1327, 1371, 1421, 1444, 1648, 3440, 3493]}}, "density_of_states": {"bin_width_cm-1": 200, "percent_of_modes": [20, 18, 13, 17, 11, 9, 3, 3, 2, 0, 0, 0, 0, 0, 0, 0, 0, 3]}, "mean_frequency_cm-1": 695, "mean_frequency_by_element_cm-1": {"Sr": 114, "Ca": 191, "H": 1681, "B": 889, "O": 564, "Cl": 139}, "debye_temperature_of_the_mean_frequency_K": 1332, "widest_gap_cm-1": 1779, "branch_groups": [{"branches": 53, "range_cm-1": [0, 1179], "kinetic_energy_percent": {"O": 54, "B": 23}}, {"branches": 2, "range_cm-1": [1318, 1395], "kinetic_energy_percent": {"B": 73, "O": 27}}, {"branches": 2, "range_cm-1": [1412, 1473], "kinetic_energy_percent": {"B": 69, "O": 30}}, {"branches": 1, "range_cm-1": [1641, 1658], "kinetic_energy_percent": {"H": 91}}, {"branches": 1, "range_cm-1": [3437, 3451], "kinetic_energy_percent": {"H": 95}}, {"branches": 1, "range_cm-1": [3492, 3505], "kinetic_energy_percent": {"H": 94}}], "zero_point_energy_meV_per_atom": 129.2, "vibrational_free_energy_meV_per_atom": {"50 K": 129, "100 K": 128, "200 K": 121, "298 K": 110, "600 K": 48, "1000 K": -81}, "vibrational_entropy_J_per_K_mol_atoms": {"50 K": 1.0, "100 K": 3.6, "200 K": 8.9, "298 K": 13.6, "600 K": 25.4, "1000 K": 36.2}, "isochoric_heat_capacity_J_per_K_mol_atoms": {"50 K": 2.2, "100 K": 5.5, "200 K": 10.2, "298 K": 13.7, "600 K": 19.6, "1000 K": 22.3}, "isochoric_specific_heat_at_298_K_J_per_g_K": 0.722, "mean_on_site_force_constant_N_per_m": {"Sr": 92, "Ca": 104, "H": 263, "B": 588, "O": 441, "Cl": 48}, "rms_displacement_along_one_axis_at_298_K_Å": {"Sr": 0.113, "Ca": 0.093, "H": 0.174, "B": 0.074, "O": 0.09, "Cl": 0.13}, "rms_displacement_along_one_axis_at_0_K_Å": {"Sr": 0.046, "Ca": 0.051, "H": 0.141, "B": 0.051, "O": 0.056, "Cl": 0.063}, "rms_displacement_by_axis_at_298_K_Å": {"Sr": {"a": 0.081, "b": 0.126, "c": 0.085}, "Ca": {"a": 0.083, "b": 0.099, "c": 0.091}, "H": {"a": 0.172, "b": 0.191, "c": 0.172}, "B": {"a": 0.065, "b": 0.076, "c": 0.076}, "O": {"a": 0.075, "b": 0.095, "c": 0.094}, "Cl": {"a": 0.146, "b": 0.124, "c": 0.116}}}, "ground_state": {"method": "r²SCAN", "program": "dft", "energy_above_hull_meV_per_atom": 0, "magnetic_order": "none"}, "notes_on_the_results": {"notes": ["The zone's boundary is listed only where a wave doubles the cell. The softest mode there has 80% of its kinetic energy on Sr and 12% on Cl. Sr moves furthest.", "The remaining notes are on the crystal's structure and ground state.", "The crystal's relaxation moved far from the starting structure."]}, "run_times": {"this_property": ["r²SCAN single point, 121 runs (20 atoms, 4×4×4 k-mesh): 15 to 42 s each on 4 vCPUs, summing to 59 min.", "r²SCAN single point, 420 runs (40 atoms, 32 k-points): 7 to 23 s each on 16 vCPUs, summing to 86 min.", "r²SCAN DFPT permittivity and Born charges with their ground state (20 atoms, 4×4×4 k-mesh, further k-points of its own for the field's response): 19 s on 16 vCPUs (AMD EPYC).", "phonopy, phonon spectrum and thermal properties from given force constants (20 atoms): 10 s on 4 vCPUs (AMD EPYC).", "phonopy, phonon density of states from given force constants (20 atoms): 5 s on 4 vCPUs (AMD EPYC).", "phonopy, phonon dispersion from given force constants (20 atoms): 2 s on 4 vCPUs (AMD EPYC).", "Together these used 27 vCPU-hours."]}}